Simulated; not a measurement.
{"formula": "Ni2SnSb", "space_group": "P-6m2", "property": "electric field gradients and quadrupole couplings", "method": {"name": "r²SCAN", "program": "our DFT code", "known_error": "In our tests on 74 crystals, 83 quadrupole couplings of various elements lay typically 10% from the measured ones, and within 25% four times in five, though small ones can be far off."}, "notes": ["The gradients are for atoms at rest. Vzz is the tensor's principal value of largest size. A coupling is the size of eQVzz/h, for the isotope's tabulated quadrupole moment Q (Stone, IAEA, INDC(NDS)-0833, 2021).", "Spin–orbit coupling is left out, which can move the gradients at and beside Sn and Sb. In our tests it moved some heavy elements' by next to nothing, and Bi's in Bi₂Se₃ by over half.", "The gradient at Ni is less sure than the known error says. In our repeats of gradients over 0.3 × 10²¹ V/m² that passed our other checks, our DFT code's and VASP's sizes differed by over a quarter at 17 of 48 sites of Ni and 12 of 44 of Ir, against 4% of all others."], "caution": "Some of these results are doubtful; see the notes after them.", "structure": {"cell": {"a": 3.939, "c": 5.057}, "sites": [["Ni", "2g", 0, 0, 0.2528], ["Sn", "1c", "1/3", "2/3", 0], ["Sb", "1f", "2/3", "1/3", 0.5]], "relaxed_in": "r²SCAN", "starting_structure": "a calculated one, made by putting other elements into a structure from the Materials Project or the Crystallography Open Database and relaxing it with the learned potential PET-OMat"}, "values": {"sites": {"Ni": {"Vzz_1e21_V_per_m2": -2.78, "asymmetry": 0.0, "isotope": "61Ni", "quadrupole_coupling_size_MHz": 10.9, "highest_NQR_line_MHz": 5.45}, "Sn": {"Vzz_1e21_V_per_m2": 10.6, "asymmetry": 0.0}, "Sb": {"Vzz_1e21_V_per_m2": 8.65, "asymmetry": 0.0, "Vzz_axis": "along c", "isotope": "121Sb", "quadrupole_coupling_size_MHz": 114, "highest_NQR_line_MHz": 34.1}}}, "ground_state": {"method": "r²SCAN", "program": "our DFT code", "energy_above_hull_meV_per_atom": 0, "magnetic_order": "none"}, "notes_on_the_results": {"notes": ["By Löwdin's projections, Sb's p orbital along the axis of Vzz holds 1.10 electrons, and the two across it 1.19 each on average. These counts move charge from anions to cations, so they compare only between sites with like neighbours, and to about 0.03 electron. In our tests an imbalance of under 0.2 electron followed the gradient poorly.", "At Ni and Sn, a coarser mesh of k-points may change the gradient by up to a quarter, or by 0.04 × 10²¹ V/m² where it is small."]}, "run_times": {"this_property": ["Our DFT code, r²SCAN single point with electric field gradients (4 atoms, 17,248 k-points): 28 s on 16 vCPUs (AMD EPYC).", "Our DFT code, r²SCAN single point with electric field gradients (4 atoms, 7,056 k-points): 38 s on 4 vCPUs (AMD EPYC).", "Our DFT code, r²SCAN single point (4 atoms, 3,757 k-points): 36 s on 4 vCPUs (AMD EPYC).", "Together these used 12 vCPU-minutes."]}}